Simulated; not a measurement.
{"formula": "TiS2", "space_group": "R-3m", "property": "point defect", "of": {"defect": "Gd on Ti's site"}, "method": {"name": "r²SCAN+rVV10 supercell at one k-point, searched from several starting structures in PBEsol, corrected for its size, and set against HSE06's band edges, with the 4f electrons of Gd held in the core, as many as Gd³⁺ has, but put in the valence for a final correction to the energy", "program": "VASP 6.6.1, with our DFT code for the band edges and the permittivity, and pydefect 0.10.1 for the correction", "known_error": "This sort of defect wasn't checked systematically, but donors' levels deeper than 0.1 eV were 0.4 eV from measured ones on average, and anion vacancies' 0.6 eV; any level at which the 4f shell of Gd gains or loses an electron is missing, and so is any charge that needs one; formation energies were 0.5 eV off for Schottky and Frenkel pairs, nearly all in halides, and a like calculation of neutral oxygen vacancies was 0.8 eV off. The correction for Gd's 4f electrons hasn't been checked against measurement."}, "notes": ["Charges from +1 to −1 were calculated, in a supercell of 48 atoms whose images lie 10.1 Å apart. There, at one mean-value k-point, away from Γ, VASP relaxed seven defect structures with PBEsol, and then, with r²SCAN+rVV10, the best at each charge that the defect held. A relaxation stops, often at its first step in the second functional, once it is predicted to gain under 4 meV more in the first or 8 meV in the second, and that gain is counted. One that runs out of steps may have up to 50 meV left. The size correction (after Kumagai and Oba) uses a static permittivity of 6 to 130 by axis.", "Only the nearest neighbours are listed, so longer bonds may be left out."], "caution": "Some of these results are doubtful; see the notes after them.", "structure": {"cell": {"a": 3.41, "c": 18.91}, "sites": [["Ti", "3a", 0, 0, 0], ["S", "6c", 0, 0, 0.4076]], "relaxed_in": "r²SCAN+rVV10", "starting_structure": "a calculated one from the Materials Project"}, "values": {"host_band_gap_eV": 0.66, "stable_charges": [0, -1], "further_charges_may_be_stable": true, "transition_levels": [{"charges": "0/-1", "above_valence_band_eV": null, "below_conduction_band_eV": null}], "formation_energy_with_fermi_level_at_valence_band_top_eV": {"+1": null, "0": null, "-1": 2.13}, "formation_energy_with_fermi_level_in_mid_gap_eV": 1.8, "growth_for_these_energies": {"favours_the_defect": "most", "chemical_potentials_from_elements_at_0_K_eV": {"Gd": -5.74, "Ti": -4.11}, "in_equilibrium_with": ["solid TiS₃ from the Materials Project", "solid Gd₁₀S₁₉ from the Materials Project"]}}, "ground_state": {"method": "r²SCAN+rVV10", "program": "our DFT code", "energy_above_hull_meV_per_atom": 27, "magnetic_order": "none"}, "notes_on_the_results": {"notes": ["Aligned by the mean electrostatic potential, HSE06's valence-band top lies 0.19 eV below r²SCAN+rVV10's, and its conduction-band bottom 0.31 eV above r²SCAN+rVV10's, whose gap is 0.16 eV with the supercell's settings. Unless it is said below, a deep level stays put while those edges move, so its depth changes by that edge's shift.", "The level (0/−1) isn't settled: at a charge of 0, not every starting structure settled in the search for a distortion that traps its hole. It isn't known whether the defect can turn positive.", "At a charge of −1, it has 6 S at 2.64 Å, where Ti had 6 S at 2.42 Å.", "At a charge of +1 it or the atoms near it can rearrange, but the best such structure that was found didn't come out stable: it has 6 S at 2.61 to 2.79 Å, where Ti had 6 S at 2.42 Å, and lies 0.7 Å off the site, and 2 S atoms have moved 0.7 Å off their sites.", "The 4f electrons of Gd are held in the core, so any band edge, level or trapping that they would bring is left out. But the competing phases have those electrons in the valence. So VASP repeated the finished supercell that way at a charge of −1, with the atoms held and seven more unpaired electrons, and likewise the ferromagnetic metal. That moved the formation energy by +0.19 eV at −1, which the energies here include. The change at −1 is taken to hold at charges of +1 and 0 too, where Gd's own state is much the same.", "These further numbers aren't settled. With a calculated band mass of 0.26 free-electron masses, a hydrogen-like model would bind the hole at a charge of 0 by under 0.01 eV.", "These numbers aren't settled, and are only for information. With the Fermi level at the valence-band top, the formation energy came out at 2.12 eV or less at a charge of 0. A bound isn't a run's energy, but that of the next charge with a weakly bound carrier added.", "With two or more holes, this defect may have a lower structure than the search found, since the atoms around it can then bond or move in more ways than were tried. So the values that this is likeliest to change aren't given, and the others are for the structures that were found.", "The remaining notes are on the crystal's structure and ground state.", "The crystal's relaxation moved far from the starting structure.", "The crystal lies 27 meV per atom above another structure of this formula, one from the Materials Project in space group P-3m1.", "In r²SCAN+rVV10, a gap as narrow as this crystal's is often half the real one, or less."]}, "run_times": {"this_property": ["Our DFT code, r²SCAN single point, 2 runs (3 atoms): 5 s (196 k-points) and 6 s (722 k-points) on 4 vCPUs (AMD EPYC).", "Our DFT code, r²SCAN single point with band energies, 3 runs (3 atoms, 432 k-points): from 5 s (bands at 8 k-points) to 7 s (bands at 214 k-points) on 4 vCPUs (AMD EPYC), summing to 17 s.", "Our DFT code, HSE06 single point with band energies (3 atoms, 256 k-points, bands at 1 k-point): 15 s on 16 vCPUs (AMD EPYC).", "Our DFT code, HSE06 single point (3 atoms, 256 k-points): 9 s on 16 vCPUs (AMD EPYC).", "Our DFT code, r²SCAN DFPT Γ-point phonons, permittivity and Born charges with their ground state (3 atoms, 722 k-points, 3,136-point k-mesh for the density and further k-points of its own for the field's response): 26 s on 16 vCPUs (AMD EPYC).", "pydefect, finite-size charge corrections, 7 runs: 4 to 5 s each on 4 vCPUs (AMD EPYC), summing to 30 s.", "Its runs, timed or not, include those on the perfect crystal, and any on an element, but not those behind its hull of competing phases."]}}